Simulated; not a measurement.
{"fragment": "SiIOCH3", "formula": "SiCH3OI", "face": "ZrSi₂(021)", "about": "Part of a network of reactions for the thermal atomic layer deposition of ZrSi2 on itself. The slab was cut from the crystal at rev-vdW-DF2's lattice (a = 3.698, b = 14.789, c = 3.674 Å), and is 8.9 Å thick, with its lowest 56% of atoms held and Si outermost. In rev-vdW-DF2 it had the lowest surface energy, by only 2.8%, of 36 endings of 9 low-index faces that aren't polar, each in its smallest cell, at chemical potentials midway between those of the film's equilibria with its two neighbouring solids. In rev-vdW-DF2's tests of this slab with Cl, CO and an adatom, a finer k-mesh than the energies' moved an energy of adsorption by up to 0.02 eV (1.3%), a wider cell (where the site was the same) by 0.03 eV (2.3%), and more held layers by 0.10 eV (7.1%), where the percentages are of those energies' mean size. By rev-vdW-DF2's static energies this ending would take up more Si even at the film's Si-poor limit, so a lone fragment here binds to a face that would probably be partly covered.", "method": "Plane-wave PAW DFT. rev-vdW-DF2 made the structures and vibrations, from starts that learned potentials proposed, and r²SCAN+rVV10, optB88-vdW and RPBE are single points on those structures. optB88-vdW is close kin to rev-vdW-DF2, so their agreement shows little, and RPBE has no dispersion, so it binds large fragments too weakly. A star marks what is adsorbed. Each fragment is alone in its cell on a clean face, where a film that grows is crowded and rough. Energies are electronic, with no zero-point energy unless they say so. The slab is Zr18Si36, with its lowest 30 atoms held, in a cell of 0.92 nm² by 25 Å, with a dipole correction. Its k-mesh is 2×2 shifted for structures and 3×3 for energies, which are extrapolated from a Gaussian smearing of 0.2 eV. Each energy had a search for lower electronic states. rev-vdW-DF2's also tested for a magnet, and the other methods have spin only where it found one. Free molecules and solids were relaxed in rev-vdW-DF2 too, in cells and meshes of their own, and each method has one cutoff for them and the slab. Atoms count as bonded within 1.22 times the sum of their covalent radii plus 0.1 Å, and hollows of different stacking aren't told apart. Wavenumbers are with the slab held still, so by the reduced mass the stretch of a bond to one of its atoms is too low, by up to about half where that atom is much the lighter.", "search": "The learned potential PET-MAD relaxed 112 starts, which were made by docking it at random sites. It then tried 64 changes to the lowest. Another learned potential relaxed 144 more starts. DFT relaxed 5 of the proposed structures.", "known_errors": ["Against 9 binding energies of H, O and small molecules on Ru, Rh and Ir, derived from measurements, the mean absolute error was 0.33 eV (29% of the mean size) in rev-vdW-DF2, 0.49 (43%) in r²SCAN+rVV10, 0.33 (29%) in optB88-vdW and 0.29 (25%) in RPBE. In rev-vdW-DF2, all of them were too strong. RPBE's error is mostly that of NH₃ and two alkanes, which it binds too weakly or not at all. In rev-vdW-DF2, 7 differences between them of over 0.2 eV (0.61 on average) were 25% off, and 100% had the right sign. So rev-vdW-DF2 missed our pass mark (0.2 eV and 25%, with differences under 50% off and 85% right in sign). Trends between faces are barely tested. No measured case had a halogen, a precursor or a large ligand, or was on Mo or a compound.", "A random 75 early fragments were searched again, about three times as hard and from another seed. In rev-vdW-DF2 that found a state over 0.1 eV lower (3% of a mean formation energy) in 6 of them, by at most 0.8 eV. The larger ones among them had had about 50 to 65 starts on PET-MAD, where later ones have 112."], "first_starts_that_became_something_else_on_PET-MAD": {"SiOCH3* + I*": 26, "CH3O* + I* + Si*": 2, "CH3O* + SiI*": 1}, "formation_energy_eV": {"reaction": "CH4(g) + H2O(g) + SiH4(g) + HI(g) → SiIOCH3* + 4 H2(g)", "rev-vdW-DF2": -1.51, "r²SCAN+rVV10": -1.54, "optB88-vdW": -1.55, "RPBE": -0.4, "range": "1.15 eV, 92% of their mean size (0.04 eV without RPBE)", "signs": "agree"}, "in_rev-vdW-DF2": {"bonded": "Si to 2 Si and 1 Zr", "bonds_to_the_slab_Å": {"Si6–Si(s)": [2.37, 2.41], "Si6–Zr(s)": [3.32]}, "own_bonds_Å": {"C1–H2": 1.1, "C1–H3": 1.1, "C1–H4": 1.1, "C1–O5": 1.43, "O5–Si6": 1.65, "Si6–I7": 2.54}, "bader_charge_e": -0.16, "bader_charges_e": {"C1": 0.48, "H2": 0.02, "H3": 0.0, "H4": 0.03, "O5": -1.36, "Si6": 1.13, "I7": -0.47}, "work_function_eV": {"clean": 4.95, "with_it": 4.68}, "d_band_centre_of_the_bonded_atoms_when_clean_eV": 1.29, "largest_move_of_a_slab_atom_Å": 0.12, "wavenumbers_cm-1": "25 32 58 63 75 90 153 180 231 300 353 717 1038 1130 1150 1420 1432 1443 2902 2972 3022", "poses_and_their_eV_above_it_on_the_structures_mesh": [["Si to 2 Si and 1 Zr", 0.0], ["O to 1 Zr; Si to 2 Si and 2 Zr", 0.02], ["Si to 2 Si and 1 Zr; I to 1 Zr", 0.02], ["O to 1 Zr; Si to 2 Si and 2 Zr", 0.05]], "structure_Å": "C1 0.00 0.00 2.95; H2 0.49 -0.55 3.77; H3 -0.66 -0.69 2.40; H4 -0.60 0.81 3.37; O5 0.97 0.59 2.08; Si6 2.01 -0.26 1.12; I7 3.59 -1.44 2.72; Zr(s) 3.86 -1.56 -1.32; Si(s) 1.17 -1.89 -0.44; Si(s) 3.18 1.07 -0.47"}, "run_times": ["a search for a fragment's poses with the learned potential PET-MAD (61 atoms): 428 s on 16 vCPUs (Intel Xeon).", "relaxations with a learned potential, and not DFT (61 atoms): 17 s on one shared H100.", "rev-vdW-DF2 relaxation of a slab, 6 runs (54 to 61 atoms): 18 to 262 s each on 16 vCPUs (AMD EPYC, Intel Xeon).", "rev-vdW-DF2 single point on a slab, with a search for lower electronic states, 4 runs (54 to 61 atoms): 11 to 133 s each on 16 vCPUs (AMD EPYC).", "r²SCAN+rVV10 single point on a slab, with a search for lower electronic states, 2 runs (54 to 61 atoms): 105 to 131 s each on 16 vCPUs (Intel Xeon).", "optB88-vdW single point on a slab, with a search for lower electronic states, 2 runs (54 to 61 atoms): 47 to 50 s each on 16 vCPUs (Intel Xeon).", "RPBE single point on a slab, with a search for lower electronic states, 2 runs (54 to 61 atoms): 16 to 29 s each on 16 vCPUs (AMD EPYC).", "rev-vdW-DF2 force constants of an adsorbate by finite differences in the DFT code, 2 runs (61 atoms): 213 to 249 s each on 16 vCPUs (AMD EPYC, Intel Xeon)."]}